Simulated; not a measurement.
{"formula": "La2Y", "space_group": "R-3m", "property": "a calculation that gave no result", "of": {"calculation": "a calculation of field gradients", "settings": {"element": "La", "spin_orbit": false}}, "method": {"name": "a calculation of field gradients, for the crystal as relaxed in r²SCAN", "program": "dft"}, "caution": "The crystal's structure or ground state is in some doubt; see the notes after the results.", "structure": {"cell": {"a": 3.744, "c": 27.166}, "sites": [["La", "6c", 0, 0, 0.2229], ["Y", "3a", 0, 0, 0]], "relaxed_in": "r²SCAN", "starting_structure": "a calculated one from the Alexandria database"}, "ground_state": {"method": "r²SCAN", "program": "dft", "energy_above_hull_meV_per_atom": 47, "magnetic_order": "ferromagnetic"}, "notes_on_the_results": {"notes": ["The electrons settled in another state when they were calculated again.", "The remaining notes are on the crystal's structure and ground state.", "Another structure of this formula, one from Alexandria in space group Immm, lies 9 meV per atom below the crystal.", "DFT often gives a metal weak moments that the real one lacks, so this one's may not be real."]}, "run_times": {"this_calculation": ["r²SCAN single point with electric field gradients, 2 runs (3 atoms, 10,800 k-points, spin-polarised): 93 s to 6.2 min each on 16 vCPUs."]}}